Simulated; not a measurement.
{"formula": "KH3As4O12", "space_group": "P1", "property": "spin–orbit splittings at the band edges", "method": {"name": "r²SCAN with spin–orbit coupling", "program": "dft", "known_error": "In our tests on 11 semiconductors with no atom heavier than tellurium, r²SCAN's split-off energies were typically 5% under the measured ones (in Carrier and Wei, arXiv:cond-mat/0403409), while its gaps are usually too narrow, and its spin splittings have had only one test against measurement (Sakano et al., arXiv:1205.3005)."}, "notes": ["The bands, and so the gap, were made self-consistent with spin–orbit coupling, with no atom moved.", "Coordinates of k are in the reciprocal axes of the conventional cell.", "The remaining notes are on the crystal's structure and ground state.", "The gap in r²SCAN is typically 20 to 30% too narrow, by our tests."], "values": {"r²SCAN_gap_without_the_coupling_eV": 3.89, "r²SCAN_gap_with_the_coupling_eV": 3.89, "valence_top_at": "near k = (0.1, 0.54, 0.29)", "conduction_bottom_at": "Γ", "valence_spin_splitting_meV": 0, "conduction_spin_splitting_meV": 0, "conduction_spin_splitting_coefficient_α_eV_Å": "under 0.05"}, "structure": {"cell": {"a": 5.168, "b": 6.985, "c": 7.617, "alpha": 63.48, "beta": 79.33, "gamma": 84.58}, "sites": [["K", "1a", 0.0057, -0.0089, 0.003], ["H", "1a", 0.4918, 0.3486, 0.7189], ["H", "1a", 0.5012, 0.6593, 0.2828], ["H", "1a", 0.9745, 0.4965, 0.982], ["As", "1a", 0.1517, 0.3339, 0.31], ["As", "1a", 0.3991, 0.8847, 0.4266], ["As", "1a", 0.5927, 0.1294, 0.5696], ["As", "1a", 0.8375, 0.6839, 0.6813], ["O", "1a", 0.0965, 0.5476, 0.1085], ["O", "1a", 0.107, 0.7158, 0.5035], ["O", "1a", 0.2259, 0.1198, 0.2549], ["O", "1a", 0.3056, 0.9659, 0.6251], ["O", "1a", 0.418, 0.3749, 0.3941], ["O", "1a", 0.4838, 0.1932, 0.7698], ["O", "1a", 0.5066, 0.8152, 0.2298], ["O", "1a", 0.5759, 0.6325, 0.6036], ["O", "1a", 0.6912, 0.0403, 0.3753], ["O", "1a", 0.7673, 0.8887, 0.746], ["O", "1a", 0.8845, 0.4598, 0.8871], ["O", "1a", 0.8884, 0.2894, 0.4985]], "relaxed_in": "r²SCAN", "starting_structure": "a calculated one from the Materials Project"}, "ground_state": {"method": "r²SCAN", "program": "dft", "energy_above_hull_meV_per_atom": 0, "magnetic_order": "none"}, "notes_on_the_results": {"notes": ["Without the coupling, neither edge is a threefold level that lies clear of the other bands, so no split-off energy is given.", "Spins at the valence edge: the band's two branches lie within 1 meV of each other. The edge is a valley away from the k-points at which time reversal makes them meet, so it has no linear coefficient.", "Spins at the conduction edge: the band's two branches lie within 1 meV of each other. Near Γ they have no splitting that is linear in k, or one with a coefficient under 0.05 eV Å."]}, "run_times": {"this_property": ["r²SCAN+SOC single point with band energies (20 atoms, 45 k-points, with a search for the band edges over many further k-points): 54 s on 16 vCPUs (AMD EPYC)."]}}